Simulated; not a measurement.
{"formula": "Cs2LiEuCl6", "space_group": "Fm-3m", "property": "Mössbauer parameters", "of": {"nucleus": "151Eu"}, "method": {"name": "r²SCAN+rVV10", "program": "dft", "known_error": "In our tests its isomer shifts missed 26 measured ones by 1.3 mm/s on average, of a range of 14."}, "notes": ["The parameters are for atoms at rest. Velocities are for the γ ray of 21.54 keV. The coupling is eQVzz, for the ground level's tabulated quadrupole moment Q of +903 mb (Stone, IAEA, INDC(NDS)-0833, 2021).", "The isomer shift is against EuF₃, from the density at the nucleus by a straight line that is fitted to the measured shifts of 26 sites. It spreads the shifts of Eu(II) about half as widely again as they are measured. For Eu(III) it has held only in oxides and a fluoride. Beside Cl and Br, r²SCAN left that ion partly divalent, and its shift 4 mm/s too low. We haven't compared this nucleus's calculated couplings with measured ones.", "Spin–orbit coupling is left out, which can move the gradients at and beside Eu. In our tests it moved some heavy elements' by next to nothing, and Bi's in Bi₂Se₃ by over half.", "The gradients are those of the magnetic state, whose order, uneven filling of the orbitals or slight distortion can give a site a gradient or an asymmetry that the structure's symmetry forbids.", "The remaining notes are on the crystal's structure and ground state.", "r²SCAN puts Eu's filled 4f levels too high, which narrows the gap of a compound of divalent Eu or closes it, and its volume can be 5% too small. It also binds trivalent Eu too weakly, by about 0.6 eV for each Eu atom beyond its usual error, in our test against measurement.", "Beside the open 4f shell of trivalent Ce, Eu or Yb, the gap in r²SCAN+rVV10 usually opens at the 4f levels, and was 4 to 8 times too narrow in our tests on five oxides.", "r²SCAN+rVV10 can choose the wrong magnetic order, or give one to a crystal that really has none."], "caution": "The crystal's structure or ground state is in some doubt; see the notes after the results.", "structure": {"cell": {"a": 10.459}, "sites": [["Cs", "8c", 0.25, 0.25, 0.25], ["Li", "4a", 0, 0, 0], ["Eu", "4b", 0.5, 0.5, 0.5], ["Cl", "24e", 0.2444, 0, 0]], "relaxed_in": "r²SCAN+rVV10", "starting_structure": "a calculated one from the Alexandria database"}, "values": {"sites": {"Eu": {"isomer_shift_mm_per_s": 0.6, "quadrupole_coupling_mm_per_s": null}}}, "ground_state": {"method": "r²SCAN+rVV10", "program": "dft", "energy_above_hull_meV_per_atom": 0, "magnetic_order": "ferromagnetic", "kind_of_order_is_decided_in_this_method": false}, "notes_on_the_results": {"notes": ["At Eu the calculation gives a quadrupole coupling eQVzz of +0.31 mm/s, from Vzz = +0.25 along ⟨111⟩ and η = 0, with Vzz in 10²¹ V/m².", "No quadrupole coupling is given as a value, since the f shell isn't half full, and this calculation can't be relied on for which of its orbitals are filled.", "No hyperfine field is given, since in our tests at Eu and Gd its contact part was 3 to 8 times the whole measured field.", "The structure's symmetry would allow no gradient at Eu, but the calculated crystal lies slightly off that symmetry, by too little to be shown.", "The remaining notes are on the crystal's structure and ground state.", "Its Eu has a moment of about 6 μB, which marks it as trivalent, or nearly so. The real trivalent ion has no moment in its ground state, since its orbital moment, which is left out here, cancels its spin. r²SCAN+rVV10 also puts its one empty majority-spin 4f level at or just above the Fermi level, which closes any real gap or makes it far too narrow.", "The magnetic order is undecided, since the lowest states are too close to rank with confidence.", "A distortion to a lower symmetry strains the crystal by up to 0.9%, which is averaged out in the structure that is given."]}, "run_times": {"this_property": ["r²SCAN+rVV10 single point with electric field gradients (10 atoms, 5×5×5 k-mesh, spin-polarised): 71 s on 4 vCPUs (Intel Xeon)."]}}